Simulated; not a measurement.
{"formula": "Na2SrGeS4", "space_group": "R3c", "property": "relaxed structure and ground state", "method": {"name": "r²SCAN", "program": "dft", "in_general": "The crystal is relaxed with density functional theory in a plane-wave PAW code, using r²SCAN, a meta-GGA functional, with spin. DFT starts from a learned potential's guess (PET-MAD or PET-OMat) where that lies near the starting structure, and from the starting structure too where the guess goes far. A few collinear magnetic orders are tried wherever a moment survives, and the relaxation keeps the starting symmetry unless such an order lowers it. All this is at 0 K, for perfectly ordered crystals, without zero-point energy, spin–orbit coupling, a Hubbard U or long-range dispersion forces."}, "values": {"volume_Å3_per_atom": 23.42, "density_g_per_cm3": 2.96, "formation_energy_eV_per_atom": -1.385, "cohesive_energy_eV_per_atom": 3.84, "band_gap_eV": 3.18, "least_direct_gap_eV": 3.18, "magnetic_order": "none"}, "structure": {"cell": {"a": 23.673, "c": 6.948}, "sites": [["Na", "18b", 0.0064, 0.4648, 0], ["Na", "18b", 0.0673, 0.358, 0.8134], ["Sr", "18b", 0.145, 0.0103, 0.2739], ["Ge", "18b", -0.0003, 0.191, 0.7778], ["S", "18b", 0.002, 0.2532, 0.5322], ["S", "18b", 0.0082, 0.1064, 0.6821], ["S", "18b", 0.0741, 0.2534, 0.9915], ["S", "18b", 0.1852, 0.4258, 0.6112]], "relaxed_in": "r²SCAN", "starting_structure": "a measured one from the Crystallography Open Database", "before_relaxation": {"space_group": "R3c", "cell": {"a": 23.543, "c": 6.946}, "sites": [["Na", "18b", 0.0043, 0.465, 0], ["Na", "18b", 0.0636, 0.3544, 0.8247], ["Sr", "18b", 0.1475, 0.0087, 0.2852], ["Ge", "18b", 0.0008, 0.1892, 0.7867], ["S", "18b", 0.0023, 0.2504, 0.5418], ["S", "18b", 0.0067, 0.1022, 0.6912], ["S", "18b", 0.0779, 0.2486, 0.9951], ["S", "18b", 0.1849, 0.4273, 0.6203]]}}, "measured": ["Measured at an unlisted temperature: a = 23.543 Å and c = 6.946 Å (Wu et al., Chemical Science, 2019; COD 1550650). The relaxed volume is 1.1% larger. In the measured cell, the relaxed fractional coordinates put every atom within 0.18 Å of its measured place."], "notes_on_the_results": {"notes": ["Relaxed Na₂SrGeS₄: space group R3c, 48 atoms in the primitive cell, 23.42 Å³ per atom, 2.96 g/cm³", "Neighbours: Na1 has 6 S at 2.81 to 2.99 Å [NaS₆ octahedron, angles 78 to 99°]. Na2 has 6 S at 2.80 to 3.29 Å. Sr has 7 S at 3.00 to 3.22 Å. Ge has 4 S (2 at 2.21, 1 at 2.22 and 1 at 2.24 Å) [GeS₄ tetrahedron, angles 103 to 114°]. S1 has 1 Ge at 2.24 Å, 5 Na at 2.89 to 3.29 Å and 1 Sr at 3.22 Å. S2 has 1 Ge at 2.21 Å and 3 Sr (1 at 3.00, 1 at 3.03 and 1 at 3.05 Å). S3 has 1 Ge at 2.21 Å, 4 Na at 2.83 to 3.12 Å and 1 Sr at 3.18 Å. S4 has 1 Ge at 2.22 Å, 3 Na (1 at 2.80, 1 at 2.81 and 1 at 2.99 Å) and 2 Sr at 3.13 Å. The shortest Na–Na distance is 3.35 Å, Na–Ge 3.42 Å, Sr–Ge 3.66 Å and Na–Sr 3.66 Å.", "DFT ends in this structure both from the starting structure and from a learned potential's guess.", "Formation energy: −1.385 eV per atom, from bcc Na (space group Im-3m), fcc Sr (space group Fm-3m, ferromagnetic in r²SCAN, unlike the real metal; the moments lower it by about 8 meV per atom), Ge (space group Fd-3m) and orthorhombic S₈ (space group Fddd).", "Magnetism: no moments survive from a start with parallel spins.", "Band gap (r²SCAN): 3.18 eV, direct, at Γ."]}, "run_times": {"this_calculation": ["The learned potential PET-MAD, first guess at the structure, which DFT may not use (48 atoms): 16 s on 4 vCPUs (Intel Xeon).", "r²SCAN single point, 3 runs (48 atoms): from 26 s (8 k-points, spin-polarised) to 37 s (54 k-points) on 16 vCPUs (AMD EPYC), summing to 90 s.", "r²SCAN relaxation, 2 runs (48 atoms, 5 steps): 48 s (7 k-points) and 55 s (8 k-points) on 16 vCPUs (Intel Xeon).", "r²SCAN single point with band energies, 2 runs (48 atoms, 8 k-points): 22 s (bands at 3 k-points) and 3.0 min (bands at 26 k-points) on 16 vCPUs.", "Together these used 1.8 vCPU-hours."]}}